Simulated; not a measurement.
{"property": "core-level binding energies and their shifts (XPS)", "surface": "hydroxylated monoclinic HfO₂(-111), with 2.3 terminal OH and 2.3 bridging OH per nm²", "species": "What this step leaves on the surface.", "step": "First ligand exchange, on hydroxylated monoclinic HfO₂(-111), with 2.3 terminal OH and 2.3 bridging OH per nm²: SiMe₃(NMe₂) binds at O–H and loses NMe₂ as HNMe₂", "equation": "O–H* + SiMe₃(NMe₂) → O–SiMe₃* + HNMe₂", "notation": "A star marks what is bound to the surface. Me is methyl and NMe₂ is dimethylamido.", "molecules": ["SiMe₃(NMe₂), (dimethylamino)trimethylsilane (DMATMS)", "HNMe₂, dimethylamine"], "structure_from": "r²SCAN+rVV10 in our DFT code relaxed it, after a search with a learned potential. In that functional the step's energy is -1.10 eV, where a negative one is downhill. That doesn't show that the step occurs, and the product may have lower forms.", "series": ["Core levels after a step on several surfaces: SiMe₃(NMe₂) binds at X–H and loses NMe₂ as HNMe₂, changing the surface", "Core levels after a step on hydroxylated monoclinic HfO₂(-111), with 2.3 terminal OH and 2.3 bridging OH per nm²: SiMe₃L binds at O–H and loses L as HL, changing the ligand L", "Core levels after a step on hydroxylated monoclinic HfO₂(-111), with 2.3 terminal OH and 2.3 bridging OH per nm²: a precursor of Si binds at O–H and loses NMe₂ as HNMe₂, changing the rest of the precursor"], "slab": "The slab was cut from the bulk crystal, with 3 trilayers, of which the lowest is held. Water was split on it, at places that were sought with the learned potential PET-MAD and ranked in r²SCAN+rVV10. Its back has the same ending, which is held too. Here its cell has 78 O, 36 Hf, 20 H, Si and 3 C in all, on 1.31 nm², which makes 0.76 of the added species per nm². A terminal OH can lean over to bridge two Hf at almost no change of energy, so an adsorbate can move it. On the like face of ZrO₂ every OH is bridging.", "definition": "A binding energy is the energy that takes one electron out of that atom's core shell, with the other electrons relaxed and the nuclei held, as in the main line of an X-ray photoelectron spectrum (XPS). It counts from the clean face's vacuum level, with the substrate's own lines held where they are on the clean face, as spectra are aligned in practice. A measured spectrum counts from the sample's Fermi level, and so lies several eV lower, so it's the distances between the lines here, the substrate's included, that compare with one. A shift is this line less the other, so that a positive one is a higher binding energy. Its initial-state part is the change in the depth of the shell's Kohn–Sham level without a hole, and its final-state part is the rest, which is negative where the hole is better screened. Satellites, multiplets and vibrations are left out.", "method": "Plane-wave PAW DFT in VASP 6.6.1, in r²SCAN, HSE06 and PBEsol, all on that one structure, with a cutoff of 450 eV, real-space projectors, Gaussian smearing of 0.05 eV, the Γ point, and the Coulomb kernel cut off across the vacuum. The PAW files are O, Hf_sv_GW, H, Si_GW and C. Each energy is the difference of two self-consistent total energies, with and without the hole (ΔSCF). The hole is spherical and has no spin, and the rest of the core is frozen. The runs have no spin. The electron leaves the slab. Our own classical correction turns the thin slab, with a hole in every cell, into a thick solid with one hole. It treats the hole as a charge in a layered dielectric (after Komsa and Pasquarello, Phys. Rev. Lett. 110, 095505, 2013), whose permittivity is the slab's own answer to a field in r²SCAN. With a hole the bands' fillings are held, with few or no empty bands, so VASP's warnings of too few bands and of their order are expected. The energy is minimised until a step gains under 3 meV, or for at most 16 steps (twice, if those still gain over 30), in PBEsol from the ground state's orbitals, and then in each other functional from the last one's. That aims at the state which grows out of the ground state, though where the hole pulls an empty level down, electrons can drift into it. Charges are Bader's, from critic2, and count the hole's own. They're only a rough guide to a shift, since a hole makes its atom's basin swell, and the border between two atoms of one element moves easily. So a species' gain of Bader electrons overstates what the hole draws from the slab, most of all where its atom is bonded to the surface. A bond here is a distance within about 0.4 Å of the sum of two covalent radii. For H that is 0.3 Å, so a line's fragment may be named without an H that bridges to the surface.", "scale": "The calculation gives only differences, so each functional is made to match one measured line of each element, which no shift depends on: Si 2p3/2 at 107.1 eV in SiH4 gas (our estimate from the 107.3 eV that Ozaki et al., 2016 give for Si 2p, which we take for the doublet's centre); C 1s at 290.84 eV in CH4 gas (as given by Wang and Chong, 2025); O 1s at 539.9 eV in H2O gas (as given by Ozaki et al., 2016); Hf 4f7/2 at 14.2 eV from the Fermi level in hafnium (as given by the X-Ray Data Booklet), with HSE06 made to match r²SCAN on HfCl4 gas instead. ", "known_errors": "Our lab check was on OH, water and small molecules on oxides, half of them on TiO₂. r²SCAN missed 14 measured shifts between two lines of one element in one sample by 0.30 eV on average, or 11% of their mean size (HSE06 by 0.31 eV and PBEsol by 0.29 eV), and by 1.1 at most, and had the right sign in 14 of the 14 of 0.2 eV or more. It missed 4 distances between lines of unlike elements by 0.34 eV on average, or 0.16% (HSE06 by 0.26 eV and PBEsol by 0.53 eV), and by 0.5 at most. That met our own marks. It had no case like this one, with such a species on this sort of substrate, so these values' errors may be larger. A transition metal's own line in a compound is less sure: r²SCAN missed 6 measured shifts of Ti, Cr, Fe and Co between gases by 0.45 eV on average, or 18% (HSE06 by 0.30 eV). The scale of Hf is set in a metallic crystal, and carries over to other materials less well. On such scales r²SCAN's binding energies of gases were off from measurements by -0.1 to +0.1 eV for Sn, -1.2 to -0.3 eV for Ti, -1.1 to -0.3 eV for Cr, +0.3 to +0.4 eV for Fe and +0.2 to +0.9 eV for Co (at most 0.3%), and no other element was tested. A distance between such a line and another element's has that error too, and shifts between like compounds should be surer. On the molecules by which we chose the PAW files, r²SCAN's shifts differed on average from those of all-electron PySCF, whose whole core relaxes, by 0.18 eV for Si (7%; 6 molecules; 0.11 eV in the final-state part alone), 0.05 eV for C (1%; 10 molecules; 0.03 eV in the final-state part alone), 0.03 eV for O (2%; 8 molecules; 0.05 eV in the final-state part alone) and 0.04 eV for Hf (2%; 3 molecules; 0.25 eV in the final-state part alone). In tests on a few insulators and semiconductors, a line moved by 0.03 eV on average and 0.16 at most with the holes twice as far apart, at the same coverage (21 holes, in PBEsol); by 0.03 eV on average and 0.10 at most with a thicker slab (9 holes, in PBEsol); by 0.01 eV on average and 0.08 at most with a finer k-mesh (15 holes, in PBEsol); by 0.03 eV on average and 0.13 at most with a cutoff of 600 eV and exact projectors (9 holes, in r²SCAN). Between our thin slabs of one compound, the distance of the substrate's own lines from each other varies by up to about 0.4 eV (0.7 in SrTiO₃). No shift of a surface species from a free molecule was checked against measurements, and such a one also has the error of the face's vacuum level. The lines are for this coverage, and include the field of the species in the other cells. In three PBEsol tests outside metals, a quarter of the coverage moved a line by 0.14 to 0.37 eV, or 14 to 27% of the species' change to the vacuum level. A line also depends on its structure: bonds 0.02 Å shorter moved one molecule's Hf 4f by 0.22 eV.", "doubts_on_the_structure": ["Each line's atom is described by its bonds in the structure that was used."], "substrate": {"about": "Its own lines are of a hole on one atom near the clean slab's middle, which is only 5 Å under its outermost atoms, moved by their initial-state shifts to the mean of that element's atoms there.", "binding_energy_eV": {"Hf 4f7/2": {"r²SCAN": 21.33, "HSE06": 21.31, "PBEsol": 20.97}, "O 1s": {"r²SCAN": 535.2, "HSE06": 535.2, "PBEsol": 535.35}}, "standard_deviation_of_those_atoms'_levels_in_r²SCAN_eV": {"Hf": 0.05, "O": 0.21}, "electronic_permittivity_in_the_slab's_middle_in_r²SCAN": 4.5, "change_of_the_vacuum_level_from_the_clean_face's_in_r²SCAN_eV": -0.42}, "lines": [{"line": "Si 2p3/2", "atom": "Si1", "which_is": "Si in C3H9Si, bonded to 3 C, and to O of the surface", "atoms_like_it_with_itself": 1, "bond_lengths_ang": {"C": [1.86, 1.86, 1.88], "surface O": [1.66]}, "height_over_the_clean_face's_outermost_heavy_atom_ang": 1.0, "binding_energy_eV": {"r²SCAN": 105.95, "HSE06": 106.0, "PBEsol": 105.88}, "shifts": [{"from": "free SiMe3(NMe2)'s Si bonded to N and 3 C", "eV": {"r²SCAN": 0.1, "HSE06": 0.12, "PBEsol": 0.02}, "initial-state_part_in_r²SCAN_eV": 1.02, "final-state_part_in_r²SCAN_eV": -0.92}], "in_r²SCAN": {"bader_charge_without_and_with_the_hole_e": [2.9, 2.24], "species'_gain_of_bader_electrons_with_the_hole": 0.23, "correction_for_the_hole's_images_already_included_eV": 2.72}}, {"line": "C 1s", "atom": "C2", "which_is": "C in C3H9Si, bonded to 3 H and Si", "atoms_like_it_with_itself": 3, "bond_lengths_ang": {"H": [1.09, 1.09, 1.09], "Si": [1.86]}, "height_over_the_clean_face's_outermost_heavy_atom_ang": 1.7, "binding_energy_eV": {"r²SCAN": 289.3, "HSE06": 289.34, "PBEsol": 289.29}, "shifts": [{"from": "free SiMe3(NMe2)'s C bonded to 3 H and Si", "eV": {"r²SCAN": -0.37, "HSE06": -0.35, "PBEsol": -0.45}, "initial-state_part_in_r²SCAN_eV": 0.59, "final-state_part_in_r²SCAN_eV": -0.96}], "in_r²SCAN": {"bader_charge_without_and_with_the_hole_e": [-0.73, -1.41], "species'_gain_of_bader_electrons_with_the_hole": 0.09, "range_of_the_like_atoms'_initial-state_shifts_from_this_one_eV": [-0.02, 0.32], "correction_for_the_hole's_images_already_included_eV": 2.81}}, {"line": "O 1s", "atom": "O3", "which_is": "surface O bonded to 2 Hf, and to Si of the species", "atoms_like_it_with_itself": 1, "bond_lengths_ang": {"Hf": [2.13, 2.17], "species Si": [1.66]}, "height_over_the_clean_face's_outermost_heavy_atom_ang": -0.6, "binding_energy_eV": {"r²SCAN": 536.08, "HSE06": 536.08, "PBEsol": 536.14}, "shifts": [{"from": "the substrate's own line", "eV": {"r²SCAN": 0.88, "HSE06": 0.88, "PBEsol": 0.79}, "initial-state_part_in_r²SCAN_eV": 0.25, "final-state_part_in_r²SCAN_eV": 0.63}], "in_r²SCAN": {"bader_charge_without_and_with_the_hole_e": [-1.49, -0.88], "correction_for_the_hole's_images_already_included_eV": 2.51}}, {"line": "Hf 4f7/2", "atom": "Hf4", "which_is": "surface Hf bonded to 7 O", "atoms_like_it_with_itself": 1, "bond_lengths_ang": {"O": "2.10 to 2.30"}, "height_over_the_clean_face's_outermost_heavy_atom_ang": -1.5, "binding_energy_eV": {"r²SCAN": 21.64, "HSE06": 21.65, "PBEsol": 21.28}, "shifts": [{"from": "the substrate's own line", "eV": {"r²SCAN": 0.32, "HSE06": 0.34, "PBEsol": 0.3}, "initial-state_part_in_r²SCAN_eV": 0.19, "final-state_part_in_r²SCAN_eV": 0.13}], "in_r²SCAN": {"bader_charge_without_and_with_the_hole_e": [2.68, 2.82], "correction_for_the_hole's_images_already_included_eV": 2.31}}, {"line": "O 1s", "atom": "O5", "which_is": "surface O bonded to H and 2 Hf", "atoms_like_it_with_itself": 1, "bond_lengths_ang": {"H": [0.96], "Hf": [2.19, 2.3]}, "height_over_the_clean_face's_outermost_heavy_atom_ang": -0.3, "binding_energy_eV": {"r²SCAN": 536.28, "HSE06": 536.28, "PBEsol": 536.32}, "shifts": [{"from": "the substrate's own line", "eV": {"r²SCAN": 1.08, "HSE06": 1.08, "PBEsol": 0.97}, "initial-state_part_in_r²SCAN_eV": 0.15, "final-state_part_in_r²SCAN_eV": 0.93}], "in_r²SCAN": {"bader_charge_without_and_with_the_hole_e": [-1.32, -0.82], "correction_for_the_hole's_images_already_included_eV": 2.43}}], "agreement_of_the_functionals": {"shifts_whose_sign_they_agree_on": 4, "shifts_whose_sign_they_disagree_on": 0, "other_shifts_within_0.1_eV_of_zero_in_one_or_more": 1, "their_mean_span": "0.09 eV, or 16% of the shifts' mean size"}, "clean_face's_top_atoms'_binding_energies_in_r²SCAN_eV": ["O bonded to H and Hf, 0.0 Å deep: 535.96", "Hf bonded to 7 O, 1.9 Å deep: 21.28", "Hf bonded to 7 O, 2.2 Å deep: 21.59", "O bonded to H and 2 Hf, 0.6 Å deep: 536.22", "O bonded to 3 Hf, 1.3 Å deep: 534.75", "O bonded to 3 Hf, 1.2 Å deep: 535.15", "Hf bonded to 6 O, 1.9 Å deep: 21.52", "O bonded to 4 Hf, 2.8 Å deep: 535.51", "O bonded to 3 Hf, 2.0 Å deep: 534.75", "O bonded to 3 Hf, 1.7 Å deep: 535.11", "O bonded to 3 Hf, 3.2 Å deep: 535.19"], "structure": {"about": "In Å, with z along the outward normal. The atoms with lines are numbered, and the rest of the species and the slab's nearest atoms follow.", "cell_ang": [[11.87, 0.0, 0.0], [-4.945, 11.033, 0.0], [0.0, 0.0, 24.0]], "atoms": ["Si1 0.00 0.00 0.00", "C2 0.05 -1.74 0.66", "O3 -0.10 -0.04 -1.65", "Hf4 4.36 4.52 -2.56", "O5 2.47 4.11 -1.31", "H 0.07 -1.75 1.76", "H -0.81 -2.32 0.33", "H 0.95 -2.26 0.31", "C 1.51 0.95 0.52", "H 1.55 1.05 1.61", "H 1.54 1.96 0.10", "H 2.41 0.43 0.21", "C -1.57 0.88 0.53", "H -1.63 1.90 0.14", "H -1.62 0.97 1.62", "H -2.47 0.34 0.23", "H 2.03 4.87 -0.90", "O 5.43 3.63 -4.13", "O 5.69 6.11 -2.93", "O 2.73 4.64 -3.92", "Hf 0.96 -0.96 -3.26", "O 6.12 3.74 -1.61", "Hf -1.78 0.86 -2.68", "O 3.57 2.48 -2.58", "Hf 1.55 3.07 -3.01", "O 3.37 6.49 -2.18", "H -4.26 -1.39 -0.50", "O -0.77 0.04 -4.17", "H 6.63 4.48 -1.21", "O -0.40 2.50 -2.58", "O -0.29 -2.54 -2.80", "O 0.37 4.87 -2.94", "O -2.87 2.71 -2.21", "O 2.73 -1.02 -2.17", "O -2.71 -1.02 -2.33", "H 8.27 6.03 -0.49", "O 1.85 1.00 -3.65", "O 7.45 6.09 -0.99", "Hf 1.62 6.45 -3.29", "O -5.06 -1.33 -1.03"]}, "run_times": ["the ground state of a slab in VASP, in PBEsol and then r²SCAN and then HSE06, with its answer to a field (138 atoms): 4,167 s on 16 vCPUs (AMD EPYC).", "a core hole of a slab in VASP, in PBEsol and then r²SCAN and then HSE06, 5 runs (138 atoms): 2,263 to 3,240 s each on 16 vCPUs (AMD EPYC)."]}